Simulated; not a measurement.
{"formula": "Si3N4", "space_group": "P31c", "property": "point defect", "of": {"defect": "As on Si's site", "site": ["Si", "6c", 0.082, 0.5125, 0]}, "method": {"name": "r²SCAN supercell at one k-point, searched from several starting structures in PBEsol, corrected for its size, and set against HSE06's band edges, with the energies of the states that are stable or nearly so from a larger supercell of 168 atoms", "program": "VASP 6.6.1, with our DFT code for the band edges and the permittivity, and pydefect 0.10.1 for the correction", "known_error": "Twenty donors' levels were 0.15 eV from measured ones on average, but the seven deeper than 0.1 eV were 0.4 off and the worst 1.4; formation energies were 0.5 eV off for Schottky and Frenkel pairs, nearly all in halides, and a like calculation of neutral oxygen vacancies was 0.8 eV off; those tests had no larger supercell."}, "notes": ["The remaining notes are on the crystal's structure and ground state.", "The gap in r²SCAN is typically 20 to 30% too narrow, by our tests."], "caution": "Some of these results are doubtful; see the notes after them.", "structure": {"cell": {"a": 7.752, "c": 5.62}, "sites": [["Si", "6c", 0.082, 0.5125, 0], ["Si", "6c", 0.0863, 0.8329, 0.2921], ["N", "2a", 0, 0, 0.2927], ["N", "2b", "1/3", "2/3", 0.9444], ["N", "6c", 0.0034, 0.6852, 0.0386], ["N", "6c", 0.0455, 0.3902, 0.2727]], "relaxed_in": "r²SCAN", "starting_structure": "a calculated one from the Materials Project"}, "values": {"host_band_gap_eV": 6.13, "stable_charges": [1, -1, -3], "further_charges_may_be_stable": true, "transition_levels": [{"charges": "+1/-1", "above_valence_band_eV": 3.4, "below_conduction_band_eV": 2.73}, {"charges": "-1/-3", "above_valence_band_eV": 5.21, "below_conduction_band_eV": 0.93}], "formation_energy_with_fermi_level_at_valence_band_top_eV": {"+1": 0.87, "0": 4.7, "-1": 7.67, "-2": 12.89, "-3": 18.09}, "formation_energy_with_fermi_level_in_mid_gap_eV": 3.94, "growth_for_these_energies": {"favours_the_defect": "most", "chemical_potentials_from_elements_at_0_K_eV": {"As": 0.0, "Si": -1.61}, "in_equilibrium_with": ["elemental As", "N₂ gas at 1000 K and 1 bar"]}, "capture_of_a_carrier": {"charge_before": 0, "captures": "electron", "zero_phonon_line_eV": 3.16, "relaxation_energy_eV": 2.04, "mean_phonon_energy_meV": 62, "huang_rhys_factor": null, "classical_barrier_to_nonradiative_capture_eV": 0.16, "emission_peak_if_radiative_eV": 1.13, "emission_width_at_300_K_eV": 0.92}}, "ground_state": {"method": "r²SCAN", "program": "our DFT code", "energy_above_hull_meV_per_atom": 0, "magnetic_order": "none"}, "notes_on_the_results": {"notes": ["Charges from +1 to −3 were calculated, in a supercell of 84 atoms whose images lie 9.6 Å apart. There, at one mean-value k-point, away from Γ, VASP relaxed 54 defect structures with PBEsol, and then, with r²SCAN, the best at each charge that the defect held. A relaxation stops, often at its first step in the second functional, once it is predicted to gain under 4 meV more in the first or 8 meV in the second, and that gain is counted. One that runs out of steps may have up to 50 meV left. The size correction (after Kumagai and Oba) uses a static permittivity of 7.6 to 7.8 by axis. Each of two sites of Si had its own search through the charges. The numbers here are for the site Si1, on which the defect costs least in r²SCAN, to within 0.05 eV, at a charge of −1.", "Aligned by the mean electrostatic potential, HSE06's valence-band top lies 0.70 eV below r²SCAN's, and its conduction-band bottom 0.10 eV above r²SCAN's, whose gap is 5.33 eV with the supercell's settings. Unless it is said below, a deep level stays put while those edges move, so its depth changes by that edge's shift.", "With r²SCAN, VASP also relaxed the states that are stable or nearly so in a larger supercell, of 168 atoms whose images lie 13.4 Å apart, and corrected them likewise. That changed their energies by −0.01 eV at +1, −0.02 eV at 0, −0.03 eV at −1, −0.09 eV at −2 and −0.15 eV at −3. The results include those changes, while the structures, the relaxation that follows a capture and any other state's energy are the first cell's. Counting from the valence-band top, the first cell alone gave (+1/−1) at 3.41 eV; (−1/−3) at 5.27 eV.", "The level (+1/−1) takes more than one electron at once (negative U), and there the charge 0 lies 0.43 eV higher. The level (−1/−3) takes more than one electron at once, but there the charge −2 lies 0.01 eV higher, so near that a negative U isn't shown.", "At a charge of +1, it has 4 N at 1.79 Å, where Si had 4 N at 1.74 Å. At a charge of −1, it has 3 N at 1.89 to 1.92 Å, where Si had 4 N at 1.74 Å, and lies 1.5 Å off the site. At a charge of −3, it has 2 N at 1.92 Å, where Si had 4 N at 1.74 Å, and lies 1.7 Å off the site.", "At a charge of 0 the defect can capture an electron from the conduction-band bottom, which frees 3.16 eV. The atoms then move, by 12.8 amu^½ Å in mass-weighted distance, and give 2.04 eV to phonons, so the emission peaks at 1.13 eV. Of that relaxation, 0.19 eV is the correction for the cell's size, mostly for the ions' polarisation beyond it. The motion and its forces are only those within the cell. By the forces that set off that motion, the phonons' mean energy is 62 meV, and so the Huang–Rhys factor is 33. That makes the band 0.84 eV wide at half its height in the cold, and 0.92 eV at 300 K. The two states' parabolas cross 0.16 eV up, which is the classical barrier to capture without light. Any error in HSE06's gap passes into these energies. This capture is at the level (0/−1), 2.97 eV above the valence-band top and 3.16 eV below the conduction-band bottom. That isn't among the levels above, since the state at a charge of 0 misses being stable by 0.43 eV where it comes nearest. In that state, with one unpaired electron and 86% of the atoms' spin on one As and three N, it has 4 N at 1.87 to 1.95 Å, where Si had 4 N at 1.74 Å. Stiff modes rule the phonons' mean energy, and far softer ones the atoms' motion, so that Huang–Rhys factor can't be trusted. The electron is taken from its band's edge, though by this method it first traps itself in this crystal, by 0.36 eV, which would lower the zero-phonon line by as much. In our tests in GaN, this method's emission peaks were 0.15 to 0.9 eV too low.", "The levels on the other site are only for information, and are from r²SCAN's energies in the first supercell, counted from HSE06's valence-band top. On Si2 it costs 0.21 eV more in mid-gap, and has (+1/−1) at 3.76 eV; (−1/−3) at 5.14 eV.", "N₂ is taken as no richer than at 1000 K and 1 bar, and all else is at 0 K. With the Fermi level less than 0.11 eV below the conduction-band bottom its energy is below zero, so it would form until it had pushed the Fermi level back.", "The size correction reaches 2.4 eV in the first supercell, so the energy at a charge of −3 is less sure. Only the nearest neighbours are listed, so longer bonds may be left out. An element's sites are numbered in the order in which the structure lists them. HSE06 often makes so wide a gap too narrow, by a few tenths of an eV or, in the widest, by over 2 eV, so levels may lie further from one edge or both than is given, and one just inside the true gap may be missed. The edges' error also passes into the formation energies of charged states, and of those with a shallow or localised carrier.", "Another form of this crystal is 3 meV per atom lower, so this one may be unstable to a distortion that this supercell can't hold."]}, "run_times": {"this_property": ["Our DFT code, r²SCAN single point (28 atoms, 36 k-points): 8 s on 4 vCPUs (AMD EPYC).", "Our DFT code, HSE06 single point with band energies (28 atoms, 24 k-points, bands at 1 k-point): 51 s on 16 vCPUs (AMD EPYC).", "Our DFT code, r²SCAN single point with band energies (28 atoms, 80 k-points, bands at 4 k-points): 10 s on 4 vCPUs (AMD EPYC).", "Our DFT code, r²SCAN DFPT Γ-point phonons, permittivity and Born charges with their ground state (28 atoms, 36 k-points, 36-point k-mesh for the density and further k-points of its own for the field's response): 52 s on 16 vCPUs (AMD EPYC).", "pydefect, finite-size charge corrections, 61 runs: 1 to 3 s each on 4 vCPUs (AMD EPYC), summing to 2.0 min.", "Its runs, timed or not, include those on the perfect crystal, and any on an element, but not those behind its hull of competing phases."]}}